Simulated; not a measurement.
{"formula": "Ni(BrO4)2·6H2O", "space_group": "P-3", "property": "relaxed structure and formation energy", "method": {"name": "r²SCAN+rVV10", "program": "dft", "known_error": "On molecular and organic crystals with hydrogen in our tests, none with a Hubbard U, it put 14 formation energies 0.1 eV per atom below their measured enthalpies, and made volumes 5% too small, on average. Its competing phases and elements may have used any of our builds. Put on one zero, their energies agreed within 0.13 meV per atom in nine of ten, but about one magnetic run in fifty ended in another state."}, "notes": ["The hull is built from a list of measured and predicted phases of these elements, in the same method. Most of those were relaxed by a learned potential and then loosely by DFT, which in a few left the potential's cell as it was.", "In our tests the cohesive energies of 22 transition metals missed by 0.4 eV per atom on average, and a compound carries its elements' errors in proportion.", "The formation energy leaves out zero-point energy, which matters with so much hydrogen.", "The cohesive energy is relative to free atoms, and not to free molecules.", "A label such as H1 counts that element's sites, in the structure's order.", "Our list of phases has no other structure of this formula, so none was compared.", "Without a U, the gap in r²SCAN+rVV10 of a compound with moments on an open d shell can be several times too narrow.", "r²SCAN+rVV10 can choose the wrong magnetic order, or give one to a crystal that really has none."], "caution": "Some of these results are doubtful; see the notes after them.", "structure": {"cell": {"a": 7.84, "c": 4.879}, "sites": [["Ni", "1a", 0, 0, 0], ["H", "6g", 0.1074, 0.359, 0.1515], ["H", "6g", 0.0662, 0.7934, 0.3377], ["Br", "2d", "1/3", "2/3", 0.677], ["O", "2d", "1/3", "2/3", 0.345], ["O", "6g", 0.0828, 0.2401, 0.2489], ["O", "6g", 0.1218, 0.4935, 0.789]], "relaxed_in": "r²SCAN+rVV10", "before_relaxation": {"source": "a measured one from the Crystallography Open Database", "space_group": "P-3", "cell": {"a": 7.874, "c": 5.423}, "sites": [["Ni", "1a", 0, 0, 0], ["H", "6g", 0.0681, 0.3295, 0.2066], ["H", "6g", 0.0784, 0.7887, 0.257], ["Br", "2d", "1/3", "2/3", 0.679], ["O", "2d", "1/3", "2/3", 0.3835], ["O", "6g", 0.097, 0.2409, 0.2241], ["O", "6g", 0.1141, 0.5284, 0.7805]]}}, "values": {"formation_energy_eV_per_atom": -0.649, "energy_above_hull_meV_per_atom": 128, "cohesive_energy_eV_per_atom": 3.26, "band_gap_eV": 3.03, "gap_is_direct": true, "least_direct_gap_eV": 3.03, "density_g_per_cm3": 2.91, "volume_Å3_per_atom": 8.95, "magnetic_order": "ferromagnetic", "kind_of_order_is_decided_in_this_method": false, "net_moment_μB_per_formula_unit": 2.0, "dimensions_of_bonding": 0, "is_polar": false, "nearest_neighbours_Å": {"H–O": 0.97, "Br–O": 1.62, "Ni–O": 2.05}, "neighbours": {"Ni": "6 O at 2.05 Å [NiO₆ octahedron]", "H1 and H2": "1 O at 0.97 to 0.98 Å, facing 1 O at 2.03 to 2.07 Å (O–H···O 136 to 148°)", "Br": "4 O (1 at 1.62 and 3 at 1.63 Å) [BrO₄ tetrahedron]", "O1 and O3": "1 Br at 1.62 to 1.63 Å", "O2": "2 H at 0.97 and 0.98 Å (106° apart) and 1 Ni at 2.05 Å"}, "lowest_mixture_of_other_formulas": [{"formula": "H2O", "space_group": "R-3", "share_of_atoms": 0.569, "formation_energy_eV_per_atom": -1.067, "structure_is_from": "the Materials Project"}, {"formula": "O2", "space_group": "C2/m", "share_of_atoms": 0.224, "formation_energy_eV_per_atom": -0.068, "structure_is_from": "the Materials Project"}, {"formula": "NiO(OH)", "space_group": "Pmn2_1", "share_of_atoms": 0.138, "formation_energy_eV_per_atom": -1.12, "structure_is_by_analogy": true}, {"formula": "Br2", "share_of_atoms": 0.069}], "energy_above_that_mixture_meV_per_atom": 128}, "measured": ["Measured at 296 K: a = 7.874 Å and c = 5.423 Å (Gallucci et al., Acta Crystallographica C, 1990; COD 9007809). The relaxed volume is 10.8% smaller. In the measured cell, the relaxed fractional coordinates put the farthest atom 0.45 Å from its measured place.", "Measured: volume 10.04 Å³/atom (diffraction).", "Measured: volume 9.55 Å³/atom (diffraction)."], "notes_on_the_results": {"notes": ["DFT reaches this structure both by itself and after a learned potential has taken the relaxation's first steps. No distortion of lower symmetry was looked for, except any that an order of spins or orbitals brings, so the crystal may be unstable against one.", "The lowest orders that were compared lie within 1 meV per magnetic atom of each other, so in this method the crystal would order only below about 10 K, if at all, unless other pairs of spins couple more strongly.", "Its volume ends 11% smaller and its cell's c ends 10% shorter than in the measured structure from which it began. The calculation leaves out thermal and zero-point expansion.", "The strongest bonds, judged by their lengths, form separate NiO₆H₁₂ and BrO₄ groups, and the shortest contact between those is H–O at 2.03 Å. Between atoms other than H it is O–O at 2.84 Å.", "The formation energy is relative to ferromagnetic fcc Ni, H₂ molecules, solid Br₂ and O₂ molecules.", "The magnetic order is undecided, since the lowest states are too close to rank with confidence.", "The band gap is direct, at Γ. Both edges of the gap belong to the minority spin."]}, "run_times": {"relaxation_and_ground_state": ["The learned potential PET-OMat, first guess at the structure, which DFT may not use (29 atoms): 9 s on 4 vCPUs (Intel Xeon).", "r²SCAN+rVV10 single point, 12 runs: from 6 s (29 atoms, 36 k-points, spin-polarised, light settings) to 16 s (58 atoms, 32 k-points, spin-polarised, light settings) on 16 vCPUs (AMD EPYC), summing to 1.8 min.", "r²SCAN+rVV10 single point (29 atoms, 36 k-points, light settings): 8 s on 4 vCPUs (AMD EPYC).", "r²SCAN+rVV10 relaxation, 9 runs (spin-polarised): from 8 s (29 atoms, 36 k-points, 2 steps) to 39 s (58 atoms, 90 k-points, 2 steps) on 16 vCPUs (AMD EPYC), summing to 3.0 min.", "r²SCAN+rVV10 single point with band energies, 2 runs (29 atoms, 180 k-points, spin-polarised): 12 s (bands at 3 k-points) and 21 s (bands at 68 k-points) on 16 vCPUs (AMD EPYC).", "r²SCAN+rVV10 single point (29 atoms, 180 k-points, spin-polarised): 33 s on 16 vCPUs (AMD EPYC).", "Together these used 95 vCPU-minutes."]}}